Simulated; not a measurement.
{"formula": "Pt5SiSb", "space_group": "P4/mmm", "property": "Bader charges", "method": {"name": "r²SCAN, with Bader's analysis of the density", "program": "our DFT code", "known_error": "In our tests on over 100 crystals, our DFT code's and VASP's mean charges of an element differed by 0.01 e in the median, and by about 0.3 e at most, in perchlorates, where our DFT code's match a calculation with all the electrons."}, "notes": ["Sites are numbered by element in the order of the structure's list, and are given only where an element's atoms differ by 0.05 e or more.", "A Bader charge is not an oxidation state: in a salt it's usually smaller, and in an alloy it also counts how the atoms share the space.", "Our own script averages the atoms' charges, and gives any maximum of the density on a bond between two like atoms of a non-metal or metalloid to those atoms.", "Electrons between the atoms, as in an electride, count as an atom's unless the density has a maximum there.", "The values leave out spin–orbit coupling."], "caution": "The crystal's structure or ground state is in some doubt; see the notes after the results.", "values": {"mean_charges_e": {"Pt": -0.54, "Si": 1.73, "Sb": 0.97}, "charges_of_unlike_sites_e": {"Pt1": -0.46, "Pt2": -0.56}, "mean_basin_volumes_Å3": {"Pt": 18.0, "Si": 7.1, "Sb": 15.6}}, "structure": {"cell": {"a": 3.959, "c": 7.205}, "sites": [["Pt", "1a", 0, 0, 0], ["Pt", "4i", 0, 0.5, 0.2998], ["Si", "1b", 0, 0, 0.5], ["Sb", "1c", 0.5, 0.5, 0]], "relaxed_in": "r²SCAN", "starting_structure": "a calculated one from the Materials Project"}, "ground_state": {"method": "r²SCAN", "program": "our DFT code", "energy_above_hull_meV_per_atom": 58, "magnetic_order": "none"}, "notes_on_the_results": {"notes": ["The remaining notes are on the crystal's structure and ground state.", "Learned potentials relaxed some other structures of this formula and put them higher, and DFT didn't calculate them, so one may still be lower."]}, "run_times": {"this_property": ["Our DFT code, r²SCAN single point with Bader charges (7 atoms, 810 k-points): 40 s on 4 vCPUs (AMD EPYC)."]}}